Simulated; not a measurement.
{"formula": "Cs2KCd2Cl7", "space_group": "I4/mmm", "property": "orbital make-up of the electronic states", "method": {"name": "r²SCAN+rVV10, with Löwdin's projections of the states", "program": "our DFT code", "known_error": "In our tests on 61 crystals, our DFT code and VASP agreed within 0.05 eV on a centre and 1 point on a share nine times in ten, but another choice of orbitals often changes a share by 10 to 60% of itself, and typically moves a centre by 0.1 eV, or by 0.3 for an early metal's d and 0.7 for a metal's p."}, "notes": ["Our DFT code projects the states on free atoms' orbitals, made orthogonal by Löwdin's method, and our own script averages over energy, so counts and shares are approximate.", "A shell's centre is the mean energy of the middle 80% of its filled states, over all its element's atoms, and its marks are the means around their 10% and 90% points. Its count includes its share of the bonds, so a formally empty shell has one too.", "In our tests against measurement (in arXiv:1505.05245 and arXiv:2007.11150), r²SCAN put the d states of Zn and Cd 1.6 to 3.2 eV too high.", "Energies are from the valence-band top, and states are counted down to −17 eV. A shell may have gaps between its marks, so its centre is a mean and needn't be a level. Weight in a distant band can pull a mark far out, and the centre too.", "The shares of the highest filled and the lowest empty state are means over any states that are degenerate with them. Those within 0.3 eV can differ, since a flatter band nearby can outweigh that state.", "The empty d shell of Cs isn't projected on, so the other atoms' shares take in part of that weight.", "These states are calculated without spin–orbit coupling, which would split Cs 5p.", "The remaining notes are on the crystal's structure and ground state.", "The gap of a halide in r²SCAN+rVV10 is typically 25 to 35% too narrow, by our tests."], "caution": "Some of these results are doubtful; see the notes after them.", "structure": {"cell": {"a": 5.198, "c": 26.935}, "sites": [["Cs", "4e", 0, 0, 0.1799], ["K", "2a", 0, 0, 0], ["Cd", "4e", 0, 0, 0.4032], ["Cl", "2b", 0, 0, 0.5], ["Cl", "4e", 0, 0, 0.3077], ["Cl", "8g", 0, 0.5, 0.0901]], "relaxed_in": "r²SCAN+rVV10", "starting_structure": "a calculated one from the Alexandria database"}, "values": {"filled_shells": {"Cs 5p": {"electrons_per_atom": 6.0, "centre_eV": -6.19, "lower_mark_eV": -6.4, "upper_mark_eV": -6.1}, "K 3p": {"electrons_per_atom": 6.0, "centre_eV": -11.74, "lower_mark_eV": -11.8, "upper_mark_eV": -11.7}, "Cd 4d": {"electrons_per_atom": 10.0, "centre_eV": -6.64, "lower_mark_eV": -7.0, "upper_mark_eV": -5.9}, "Cl 3p": {"electrons_per_atom": 5.7, "centre_eV": -1.23, "lower_mark_eV": -3.1, "upper_mark_eV": -0.4}}, "shares_within_0.3_eV_of_the_valence_band_top_percent": {"Cl 3p": 94, "Cd 4d": 5, "the rest": 1}, "shares_within_0.3_eV_of_the_conduction_band_bottom_percent": {"Cl 3p": 11, "the rest": 89}, "shares_of_the_highest_filled_state_percent": {"Cl 3p": 89, "Cd 4d": 10, "the rest": 1}, "shares_of_the_lowest_empty_state_percent": {"Cl 3p": 9, "the rest": 91}}, "ground_state": {"method": "r²SCAN+rVV10", "program": "our DFT code", "energy_above_hull_meV_per_atom": 28, "magnetic_order": "none"}, "notes_on_the_results": {"notes": ["The highest energy at which Cs 5p holds most of the states is −6.09 eV, and the next band begins 1.35 eV above that. The highest energy at which K 3p holds most of the states is −11.69 eV, and the next band begins 4.50 eV above that.", "The rest of the states lies in shells that aren't named, such as most elements' outer s, or in no orbital, as between the atoms. At the conduction-band bottom it is so large that the named shells are a poor description. Most metals' empty p shells aren't projected on, so their neighbours' counts and shares take in part of that weight."]}, "run_times": {"this_property": ["Our DFT code, r²SCAN+rVV10 single point with density of states (12 atoms, 5×5×5 k-mesh, 11×11×11 k-mesh for the density of states): 36 s on 16 vCPUs (Intel Xeon)."]}}